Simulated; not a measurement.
{"formula": "Cu2WO4", "space_group": "P-1", "property": "elastic stiffness", "method": {"name": "r²SCAN, from the stresses under strains of about 1% with the atoms relaxed, at 0 K", "program": "dft", "known_error": "In our tests of r²SCAN on semiconductors and insulators without moments, the bulk modulus was typically 6% from the measured one (167 crystals), and the shear modulus 4%, mostly too high (57)."}, "notes": ["The constants are the independent ones, in Voigt's notation, with x along a and y in the plane of a and b.", "The first three moduli are a polycrystal's, as Hill's means of Reuss's and Voigt's bounds, and they give the sound speeds and the Debye temperature. The hydrostatic bulk modulus is a single crystal's, in the limit of zero pressure. The minimum conductivity is Cahill's estimate of what vibrations alone would carry in the same solid fully disordered, at high temperature, and isn't the crystal's.", "An elastically stable crystal can still have unstable vibrations.", "The values leave out spin–orbit coupling.", "The remaining notes are on the crystal's structure and ground state.", "r²SCAN binds monovalent Cu in oxides too weakly against divalent Cu and the metal, by about 0.1 eV for each Cu atom in our test against measurement. So it makes Cu₂O unstable against CuO and Cu, though the real one is stable.", "r²SCAN puts Cu's and Ag's filled d levels too high, so such a compound's gap is typically 0.8 to 1.5 eV too narrow, and can close."], "caution": "Some of these results are doubtful; see the notes after them.", "values": {"bulk_modulus_GPa": 60.5, "shear_modulus_GPa": 25.1, "young_modulus_GPa": 66.1, "poisson_ratio": 0.32, "elastically_stable": true, "elastic_constants_GPa": {"C11": 190, "C12": 56.8, "C13": 65.8, "C22": 70.0, "C23": 40.4, "C33": 106, "C44": 24.4, "C55": 26.7, "C66": 27.4, "C14": -0.1, "C15": -14.6, "C16": -35.2, "C24": -14.5, "C25": -15.0, "C26": -12.9, "C34": -12.2, "C35": 1.2, "C36": -5.4, "C45": 0.0, "C46": -0.7, "C56": 2.5}, "density_g_per_cm3": 7.1, "hydrostatic_bulk_modulus_GPa": 44.1, "bulk_modulus_bounds_GPa": [44.1, 76.9], "shear_modulus_bounds_GPa": [20.9, 29.3], "universal_anisotropy_index": 2.8, "bulk_over_shear_modulus": 2.41, "young_moduli_along_x_y_z_GPa": [98.8, 35.7, 66.5], "linear_compressibilities_along_x_y_z_per_TPa": [1.32, 17.5, 3.78], "longitudinal_sound_speed_km_per_s": 3.64, "transverse_sound_speed_km_per_s": 1.88, "mean_sound_speed_km_per_s": 2.1, "debye_temperature_K": 270, "minimum_lattice_thermal_conductivity_W_per_m_K": 0.76}, "structure": {"cell": {"a": 5.861, "b": 7.891, "c": 8.141, "alpha": 110.18, "beta": 95.09, "gamma": 92.99}, "sites": [["Cu", "1a", 0, 0, 0], ["Cu", "1b", 0, 0, 0.5], ["Cu", "2i", 0.1282, 0.3616, 0.048], ["Cu", "2i", 0.1429, 0.2423, 0.3368], ["Cu", "2i", 0.2192, 0.7041, 0.4012], ["W", "2i", 0.3476, 0.638, 0.7748], ["W", "2i", 0.4913, 0.072, 0.82], ["O", "2i", 0.1342, 0.6644, 0.6026], ["O", "2i", 0.139, 0.5417, 0.8756], ["O", "2i", 0.2494, 0.0651, 0.6695], ["O", "2i", 0.28, 0.8216, 0.2472], ["O", "2i", 0.2921, 0.9226, 0.9488], ["O", "2i", 0.4196, 0.287, 0.0085], ["O", "2i", 0.4341, 0.1735, 0.2867], ["O", "2i", 0.4891, 0.4537, 0.6582]], "relaxed_in": "r²SCAN", "starting_structure": "a calculated one from the Open Quantum Materials Database"}, "ground_state": {"method": "r²SCAN", "program": "dft", "energy_above_hull_meV_per_atom": 54, "magnetic_order": "none"}, "notes_on_the_results": {"notes": ["The crystal is so anisotropic that its polycrystal's moduli are only a rough guide.", "The remaining notes are on the crystal's structure and ground state.", "The crystal's relaxation began in space group P1 with 28 atoms in the primitive cell, and ended within 0.03 Å of the higher symmetry of space group P-1.", "Learned potentials relaxed some other structures of this formula and put them higher, and DFT didn't calculate them, so one may still be lower."]}, "run_times": {"this_property": ["r²SCAN relaxation in a fixed cell for the elastic constants, 13 runs (28 atoms, 60 k-points): from 21 s (1 step) to 75 s (6 steps) on 16 vCPUs (AMD EPYC), summing to 12 min."]}}